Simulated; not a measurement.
{"formula": "LaInS2", "space_group": "R3m", "property": "refractive index and optical absorption", "method": {"name": "r²SCAN+rVV10 by independent particles, moved to HSE06's gap, without excitons, local fields, phonons or spin–orbit coupling", "program": "dft", "known_error": "In our tests on 54 crystals with direct gaps over 1.2 eV, it missed the refractive index measured below the gap by 3% on average, while Abbe numbers were about a quarter too high, and absorption near the edge was often only half the measured."}, "notes": ["r²SCAN+rVV10 misplaces the f levels of La, so the transitions from or to them are unreliable.", "The onsets share the error of HSE06's gap. In our tests on 150 semiconductors to which it gave 1 to 4 eV, HSE06 missed the measured gap by 0.3 eV on average, and was up to about 1 eV too narrow in ionic ones.", "Coordinates of k are in the reciprocal axes of the conventional cell.", "The remaining notes are on the crystal's structure and ground state.", "The gap in r²SCAN+rVV10 is typically 20 to 30% too narrow, by our tests."], "values": {"refractive_index_at_long_wavelengths": 2.72, "electronic_permittivity": 7.41, "refractive_index_at_589_nm": 3.09, "refractive_index_at_589_nm_by_polarisation": {"across c": 3.01, "along c": 3.25}, "birefringence_at_long_wavelengths": 0.114, "birefringence_at_589_nm": 0.24, "abbe_number": null, "onset_of_direct_absorption_at_1_per_μm_eV": 2.6, "onset_above_band_gap_eV": 0.66, "onset_of_direct_absorption_at_10_per_μm_eV": 2.68, "direct_absorption_at_589_nm_per_μm": 0, "efficiency_of_an_ideal_solar_cell_0.5_μm_thick_by_direct_absorption_percent": 7.4}, "structure": {"cell": {"a": 4.24, "c": 22.109}, "sites": [["La", "3a", 0, 0, 0], ["In", "3a", 0, 0, 0.1721], ["S", "3a", 0, 0, 0.3976], ["S", "3a", 0, 0, 0.5912]], "relaxed_in": "r²SCAN+rVV10", "starting_structure": "a calculated one from the Alexandria database"}, "ground_state": {"method": "r²SCAN+rVV10", "program": "dft", "energy_above_hull_meV_per_atom": 167, "magnetic_order": "none"}, "notes_on_the_results": {"notes": ["Every transition is moved up by 0.29 eV, which makes the least direct gap 2.60 eV, as in HSE06. The band gap in HSE06 is 1.95 eV, and without phonons nothing is absorbed between the two.", "The transition across r²SCAN+rVV10's least direct gap, at the zone-boundary point k = (0, 0, 1.5), is allowed: its Kane energy 2|p|²/m is 1.39 eV, as a mean over polarisations (0.00 across c and 4.2 along c).", "Up to 10 eV, the mean ε₂, smoothed by 0.1 eV, has peaks of 8.2 at 3.0 eV, 13 at 4.2 eV and 13 at 5.2 eV.", "The mean index rises by 0.5656 from 656 to 486 nm, for an Abbe number of 3.7, which doesn't count, since the crystal absorbs at or near those wavelengths.", "Sunlight (AM1.5G) offers 15.8 mA/cm² above the band gap of 1.95 eV, of which a film 500 nm thick on a mirror, with no reflection at its front, absorbs 5.0 by direct transitions. With only the radiative loss of a perfect absorber with that gap, a film's efficiency would be 7.4%. With so indirect a gap a real film also absorbs with a phonon's help, as silicon does, and could be far more efficient."]}, "run_times": {"this_property": ["HSE06 single point with band energies (4 atoms, 81 k-points, bands at 6 k-points): 13 s on 16 vCPUs (AMD EPYC).", "r²SCAN+rVV10 single point with independent-particle optics (4 atoms, 196 k-points, 52 bands, k·p interpolation between the k-points): 45 s on 4 vCPUs (Intel Xeon).", "r²SCAN+rVV10 single point with independent-particle optics (4 atoms, 196 k-points, 1 k-point for the optics, 21 empty bands): 16 s on 4 vCPUs (Intel Xeon).", "Together these used 7.5 vCPU-minutes."]}}